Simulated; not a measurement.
{"formula": "Ca2Pd3As5", "space_group": "Ibam", "property": "electric field gradients and quadrupole couplings", "method": {"name": "r²SCAN", "program": "dft", "known_error": "In our tests on 74 crystals, 83 quadrupole couplings of various elements lay typically 10% from the measured ones, and within 25% four times in five, though small ones can be far off."}, "notes": ["The gradients are for atoms at rest. Vzz is the tensor's principal value of largest size. A coupling is the size of eQVzz/h, for the isotope's tabulated quadrupole moment Q (Stone, IAEA, INDC(NDS)-0833, 2021). A site's number counts its element's sites in the structure's order."], "caution": "Some of these results are doubtful; see the notes after them.", "values": {"sites": {"Ca": {"Vzz_1e21_V_per_m2": 1.73, "asymmetry": 0.87, "isotope": "43Ca", "quadrupole_coupling_size_MHz": 1.7, "highest_NQR_line_MHz": 0.335}, "Pd1": {"Vzz_1e21_V_per_m2": null}, "Pd2": {"Vzz_1e21_V_per_m2": null}, "As1": {"Vzz_1e21_V_per_m2": -8.89, "asymmetry": 0.34, "Vzz_axis": "along a", "isotope": "75As", "quadrupole_coupling_size_MHz": 66.9, "highest_NQR_line_MHz": 34.1}, "As2": {"Vzz_1e21_V_per_m2": -14.9, "asymmetry": 0.51, "Vzz_axis": "at 42° to its shortest bond (to Pd)", "isotope": "75As", "quadrupole_coupling_size_MHz": 112, "highest_NQR_line_MHz": 58.5}, "As3": {"Vzz_1e21_V_per_m2": -11.3, "asymmetry": 0.83, "Vzz_axis": "at 70° to its shortest bond (to Pd)", "isotope": "75As", "quadrupole_coupling_size_MHz": 85.2, "highest_NQR_line_MHz": 47.2}}}, "structure": {"cell": {"a": 10.182, "b": 11.717, "c": 6.641}, "sites": [["Ca", "8j", 0.2258, 0.3747, 0], ["Pd", "4a", 0, 0, 0.25], ["Pd", "8j", 0.1055, 0.6444, 0], ["As", "4b", 0.5, 0, 0.25], ["As", "8g", 0, 0.221, 0.25], ["As", "8j", 0.1545, 0.108, 0]], "relaxed_in": "r²SCAN", "starting_structure": "a calculated one from the Alexandria database"}, "ground_state": {"method": "r²SCAN", "program": "dft", "energy_above_hull_meV_per_atom": 116, "magnetic_order": "none"}, "notes_on_the_results": {"notes": ["In 10²¹ V/m², Vzz comes out as −1.28 (asymmetry 0.00) at Pd1 and +1.58 (asymmetry 0.44) at Pd2. That isn't given as a value, since it's what is left of large parts that cancel, on which our codes have disagreed.", "By Löwdin's projections, As1's p orbital along the axis of Vzz holds 1.35 electrons, and the two across it 1.19 each on average; As2's p orbital along the axis of Vzz holds 1.32 electrons, and the two across it 1.05 each on average; As3's p orbital along the axis of Vzz holds 1.35 electrons, and the two across it 1.15 each on average. These counts move charge from anions to cations, so they compare only between sites with like neighbours, and to about 0.03 electron. In our tests such counts followed large changes of a gradient, but not always those of about 10%.", "At Ca, a coarser mesh of k-points may change the gradient by up to a quarter, or by 0.04 × 10²¹ V/m² where it is small.", "Where the asymmetry is near 1, Vzz's sign and axis say little."]}, "run_times": {"this_property": ["r²SCAN single point with electric field gradients, 2 runs (20 atoms): 12 s (256 k-points) and 72 s (576 k-points) on 16 vCPUs.", "r²SCAN single point (20 atoms, 256 k-points): 23 s on 16 vCPUs (AMD EPYC).", "Together these used 29 vCPU-minutes."]}}